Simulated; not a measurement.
{"formula": "GeP", "space_group": "I4mm", "property": "orbital make-up of the electronic states", "method": {"name": "r²SCAN, with Löwdin's projections of the states", "program": "our DFT code", "known_error": "In our tests on 61 crystals, our DFT code and VASP agreed within 0.05 eV on a centre and 1 point on a share nine times in ten, but another choice of orbitals often changes a share by 10 to 60% of itself, and typically moves a centre by 0.1 eV, or by 0.3 for an early metal's d and 0.7 for a metal's p."}, "notes": ["Our DFT code projects the states on free atoms' orbitals, made orthogonal by Löwdin's method, and our own script averages over energy, so counts and shares are approximate.", "A shell's centre is the mean energy of the middle 80% of its filled states, over all its element's atoms, and its marks are the means around their 10% and 90% points. Its count includes its share of the bonds, so a formally empty shell has one too.", "Energies are from the Fermi level, and states are counted down to −17 eV. A shell may have gaps between its marks, so its centre is a mean and needn't be a level. Weight in a distant band can pull a mark far out, and the centre too.", "Densities of states are of both spins, and are converged to about 5%, except beside narrow peaks and in dips. Those at the Fermi level are averaged over about 0.1 eV, so beside a steep edge they take in its tail.", "The rest of the states lies in shells that aren't named, such as most elements' outer s, or in no orbital, as between the atoms.", "The remaining notes are on the crystal's structure and ground state.", "A real form can lie above another if it is made at high pressure or temperature. DFT can also misrank two forms, as r²SCAN puts rutile above anatase, and hcp Co above bcc."], "structure": {"cell": {"a": 3.538, "c": 5.714}, "sites": [["Ge", "2a", 0, 0, 0], ["P", "2a", 0, 0, 0.4169]], "relaxed_in": "r²SCAN", "starting_structure": "a calculated one from the Materials Project"}, "values": {"filled_shells": {"Ge 4s": {"electrons_per_atom": 1.5, "centre_eV": -8.57, "lower_mark_eV": -13.3, "upper_mark_eV": -2.3}, "Ge 4p": {"electrons_per_atom": 2.4, "centre_eV": null, "lower_mark_eV": null, "upper_mark_eV": -1.4}, "P 3p": {"electrons_per_atom": 3.5, "centre_eV": -4.17, "lower_mark_eV": -9.1, "upper_mark_eV": -1.4}}, "states_at_the_fermi_level_per_eV_per_atom": 0.2, "mean_states_per_eV_per_atom_in_ranges_from_the_fermi_level": {"−1.5 to 0 eV": 0.27, "−0.3 to 0 eV": 0.19, "0 to 0.3 eV": 0.21, "0 to 1.5 eV": 0.3}, "shares_at_the_fermi_level_percent": {"Ge 4p": 35, "P 3p": 33, "Ge 4s": 20, "the rest": 12}, "states_at_the_fermi_level_per_eV_per_atom_of_its_element": {"Ge 4s": 0.081, "Ge 4p": 0.14, "P 3p": 0.13}}, "ground_state": {"method": "r²SCAN", "program": "our DFT code", "energy_above_hull_meV_per_atom": 102, "magnetic_order": "none"}, "notes_on_the_results": {"notes": ["Part of Ge 4p lies far down, among the s bands, which pull its lower mark down to −12.2 eV, and can pull its centre too, which comes out at −5.06 eV, so neither is given as a value.", "Within 1.5 eV of the Fermi level the density of states, per eV and atom and averaged over about 0.1 eV, is highest (0.49) at +1.35 eV. Within 1.5 eV of the Fermi level it is lowest (0.18) at −0.35 eV.", "The remaining notes are on the crystal's structure and ground state.", "The crystal lies 102 meV per atom above another structure of this formula, a measured one (COD 1562070) in space group C2/m, whose strongest bonds, judged by their lengths, form layers."]}, "run_times": {"this_property": ["Our DFT code, r²SCAN single point with density of states (2 atoms, 12×12×12 k-mesh, 23×23×23 k-mesh for the density of states): 14 s on 4 vCPUs (AMD EPYC)."]}}